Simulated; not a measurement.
{"formula": "Zr3Ir2AuZn3", "space_group": "P-62m", "property": "optical response and colour of a metal", "method": {"name": "r²SCAN", "program": "dft", "known_error": "In our tests on 21 metals, its reflectance near 633 nm missed the measured one by 4 percentage points in the median, but by 19 to 28 in copper, TiN and AuAl₂, and in an earlier test by 38 in VN."}, "notes": ["The spectrum is that of independent particles, without local fields or spin–orbit coupling. The free electrons' damping isn't calculated, but taken as 0.1 eV. The transitions between bands are smeared by 0.1 eV, and their lifetimes, which would smooth peaks and dips, are left out.", "A reflectance is a flat surface's at normal incidence, and the colour is that of its mirror reflection in daylight. They and ε are means over polarisations. The film is free-standing and has that mean ε, and the sunlight is AM1.5G. The sphere is far smaller than the wavelength, and a value for a range is a mean over photon energy.", "The lowest plasmon is taken as the first energy at which ε₁ rises through zero with an ε₂ under 2, or under 5 if that zero is sharp. The strongest peak of energy loss can lie far higher. Over 8 eV ε₁ often grazes zero, so the plasmon can be many eV wide, and another zero could have counted. Its energy hasn't been tested against measurement."], "structure": {"cell": {"a": 7.338, "c": 3.336}, "sites": [["Zr", "3f", 0.4037, 0, 0], ["Ir", "2d", "1/3", "2/3", 0.5], ["Au", "1a", 0, 0, 0], ["Zn", "3g", 0.725, 0, 0.5]], "relaxed_in": "r²SCAN", "starting_structure": "a calculated one from the Open Quantum Materials Database"}, "values": {"unscreened_plasma_energy_of_free_electrons_eV": 3.2, "least_unscreened_plasma_energy_over_polarisations_eV": 2.79, "polarisation_of_plasmon_and_onset": "along c", "lowest_plasmon_eV": 13.53, "interband_onset_eV": null, "reflectance_percent": {"450 nm": 54, "550 nm": 56, "633 nm": 54, "650 nm": 53}, "permittivity_at_633_nm": {"ε1": 6.0, "ε2": 24}, "interband_ε2": {"0.5 eV": 121, "0.75 eV": 66, "1 eV": 28, "1.25 eV": 19, "1.5 eV": 16, "2 eV": 24, "3 eV": 14, "5 eV": 11}, "colour_CIELAB": {"L*": 79, "a*": -3, "b*": 1, "C*": 3}, "sunlight_absorbed_by_an_opaque_piece_percent": 42, "daylight_through_a_10_nm_film_percent": 18, "width_of_hyperbolic_range_eV": 0.0, "absorption_of_a_small_sphere_in_water_um2_per_um3": {"400 to 700 nm": 14, "700 to 1350 nm": 6.0}, "mean_interband_ε2_from_800_to_2500_nm": 44}, "ground_state": {"method": "r²SCAN", "program": "dft", "energy_above_hull_meV_per_atom": 12, "magnetic_order": "none"}, "notes_on_the_results": {"notes": ["The free electrons' plasma energy is 3.20 eV (2.8 across c and 3.9 along c). The plasmon is given for light polarised along c, where the crystal conducts best. That polarisation's ε₁ first rises through zero at 1.51 eV, but with an ε₂ of 16 that is too damped to count as a plasmon. The lowest zero that is sharp, or has little loss, is the plasmon at 13.53 eV.", "Up to 8 eV, the mean ε₂ of the transitions between bands has a local peak of 24 at 2.1 eV. For light polarised along c, the ε₂ of the transitions between bands is already over 1 at 0.3 eV, the lowest energy that is looked at, so no onset is given. A clear window, in which it stays under 1 just above the plasmon, is looked for only where the plasmon lies under 5 eV.", "Between 0.5 and 5 eV, a small sphere of it in water absorbs with its most prominent peak at 3.32 eV, where its cross-section for each volume is 29 μm² per μm³ and ε is −0.91 + 11i for the polarisation that absorbs most. By 5 eV that cross-section has risen further, to 48. The sphere's plasmon needs ε₁ near −3.5 and a small ε₂.", "From 2.91 eV to 3.35 eV, ε₁ is negative for one polarisation and positive for another, and that is the widest of several such stretches. But to count as hyperbolic it has to be larger in size than ε₂ in both, and no such range is 0.05 eV wide. Within that stretch it comes nearest at 3.14 eV, where ε is −2.2 + 14i across c and 2.1 + 13i along c."]}, "run_times": {"this_property": ["r²SCAN single point with independent-particle optics (9 atoms, 468 k-points, 136 bands, k·p interpolation between the k-points): 1.7 min on 4 vCPUs (AMD EPYC)."]}}